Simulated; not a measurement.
{"formula": "Na2BaOS", "space_group": "Cmcm", "property": "relaxed structure and formation energy", "method": {"name": "r²SCAN", "program": "dft", "known_error": "On compounds other than oxides and halides in our tests, it missed measured formation enthalpies by 0.06 eV per atom and volumes by 1.6% on average. Its competing phases and elements may have used any of our builds. Put on one zero, their energies agreed within 0.13 meV per atom in nine of ten, but about one magnetic run in fifty ended in another state."}, "notes": ["A learned potential took the relaxation's first steps, and DFT finished it. No distortion of lower symmetry was looked for, except any that an order of spins or orbitals brings, so the crystal may be unstable against one.", "The hull is built from a list of measured and predicted phases of these elements, in the same method. Most of those were relaxed by a learned potential and then loosely by DFT, which in a few left the potential's cell as it was.", "The formation energy is relative to bcc Na, bcc Ba, O₂ molecules and orthorhombic S₈.", "Our list of phases has no other structure of this formula, so none was compared.", "The gap in r²SCAN is typically 20 to 30% too narrow, by our tests."], "structure": {"cell": {"a": 3.973, "b": 13.227, "c": 7.89}, "sites": [["Na", "8f", 0, 0.1652, 0.0572], ["Ba", "4c", 0, 0.4622, 0.25], ["O", "4a", 0, 0, 0], ["S", "4c", 0, 0.743, 0.25]], "relaxed_in": "r²SCAN", "before_relaxation": {"source": "a calculated one from the Alexandria database", "space_group": "Cmcm", "cell": {"a": 3.984, "b": 13.462, "c": 7.996}, "sites": [["Na", "8f", 0, 0.1647, 0.0583], ["Ba", "4c", 0, 0.4604, 0.25], ["O", "4a", 0, 0, 0], ["S", "4c", 0, 0.7461, 0.25]]}}, "values": {"formation_energy_eV_per_atom": -1.811, "energy_above_hull_meV_per_atom": 57, "cohesive_energy_eV_per_atom": 3.81, "band_gap_eV": 3.16, "gap_is_direct": true, "least_direct_gap_eV": 3.16, "density_g_per_cm3": 3.71, "volume_Å3_per_atom": 20.73, "magnetic_order": "none", "dimensions_of_bonding": 3, "is_polar": false, "nearest_neighbours_Å": {"Na–O": 2.23, "Na–S": 2.71, "Ba–O": 2.84}, "neighbours": {"Na": "1 O at 2.23 Å and 3 S at 2.71 Å [NaOS₃ tetrahedron, angles 94 to 119°]", "Ba": "4 O at 2.84 Å and 2 S at 3.51 Å [1 more S at 3.71 Å]", "O": "2 Na at 2.23 Å (180° apart) and 4 Ba at 2.84 Å", "S": "6 Na at 2.71 Å and 2 Ba at 3.51 Å"}, "shortest_distances_of_other_pairs_Å": {"Na–Na": 3.04, "Na–Ba": 3.56, "Ba–Ba": 3.97}, "lowest_mixture_of_other_formulas": [{"formula": "Na2S", "space_group": "Fm-3m", "share_of_atoms": 0.6, "formation_energy_eV_per_atom": -1.274, "structure_is_from": "the Materials Project"}, {"formula": "BaO", "space_group": "Fm-3m", "share_of_atoms": 0.4, "formation_energy_eV_per_atom": -2.759, "structure_is_from": "the Materials Project"}], "energy_above_that_mixture_meV_per_atom": 57}, "notes_on_the_results": {"notes": ["Through its 1 O and 3 S, Na shares edges with 3 Na and 3 Ba, and corners with 10 Na (Na–S/O–Na 94 to 180°) and 4 Ba. Through its 4 O and 2 S, Ba shares faces with 2 Ba, edges with 6 Na and 2 Ba, and corners with 8 Na and 4 Ba (Ba–O–Ba 180°).", "No moments survive from a start with parallel spins.", "The band gap is direct, at Γ."]}, "run_times": {"relaxation_and_ground_state": ["The learned potential PET-MAD, first guess at the structure, which DFT may not use (10 atoms): 18 s on 4 vCPUs (AMD EPYC).", "r²SCAN single point, 2 runs (10 atoms): 15 s (48 k-points, spin-polarised) and 17 s (240 k-points) on 4 vCPUs (Intel Xeon).", "r²SCAN relaxation (10 atoms, 48 k-points, 5 steps): 13 s on 4 vCPUs (Intel Xeon).", "r²SCAN single point with band energies, 2 runs (10 atoms, 48 k-points): 7 s (bands at 4 k-points) and 29 s (bands at 81 k-points) on 4 vCPUs (Intel Xeon).", "Together these used 6.6 vCPU-minutes."]}}